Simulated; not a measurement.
{"formula": "MnMo2Se4S2", "space_group": "Cc", "property": "refractive index and optical absorption", "method": {"name": "r²SCAN+rVV10 by independent particles, moved to HSE06's gap, without excitons, local fields, phonons or spin–orbit coupling", "program": "dft", "known_error": "We have no test on magnets, and in our tests on 54 other crystals with direct gaps over 1.2 eV, it missed the refractive index measured below the gap by 3% on average."}, "notes": ["In a magnet one shift for all transitions is crude, and those within an ion's own shell, which colour many such crystals, are missing. Local fields would lower the index and the absorption most for light polarised perpendicular to its layers. In our tests on four layered semiconductors, that index less the one within the layers was 0.2 to 0.6 too high, so a large birefringence may be half the real one, and a small one many times too small or of the wrong sign.", "HSE06 can hold up moments and open a false gap in a compound that is really a metal, as many with one d electron or a mixed valence are.", "The onsets share the error of HSE06's gap. In our tests on 44 magnetic insulators of 3d metals, HSE06 missed the measured gap, mostly an edge of absorption, by 0.7 eV on average, and was usually too wide.", "The remaining notes are on the crystal's structure and ground state.", "Without a U, the gap in r²SCAN+rVV10 of a compound with moments on an open d shell can be several times too narrow.", "r²SCAN+rVV10 can choose the wrong magnetic order, or give one to a crystal that really has none."], "caution": "The crystal's structure or ground state is in some doubt; see the notes after the results.", "structure": {"cell": {"a": 37.712, "b": 3.29, "c": 5.715, "beta": 92.87}, "sites": [["Mn", "4a", 0, 0.2396, 0], ["Mo", "4a", 0.1623, 0.2501, 0.3881], ["Mo", "4a", 0.3363, 0.2499, 0.7791], ["Se", "4a", 0.1182, 0.2499, 0.7066], ["Se", "4a", 0.2064, 0.2499, 0.7358], ["Se", "4a", 0.2922, 0.25, 0.4314], ["Se", "4a", 0.3804, 0.2501, 0.4606], ["S", "4a", 0.0366, 0.2559, 0.3462], ["S", "4a", 0.4633, 0.2438, 0.822]], "relaxed_in": "r²SCAN+rVV10", "starting_structure": "a calculated one from the Alexandria database"}, "values": {"refractive_index_at_long_wavelengths": 3.62, "electronic_permittivity": 13.1, "refractive_index_at_589_nm": 4.34, "refractive_index_at_589_nm_by_polarisation": {"perpendicular to the bc plane": 3.28, "along c": 4.7, "along b": 4.85}, "birefringence_at_long_wavelengths": 0.577, "birefringence_at_589_nm": 1.576, "abbe_number": null, "onset_of_direct_absorption_at_1_per_μm_eV": 1.16, "onset_above_band_gap_eV": 0.6, "onset_of_direct_absorption_at_10_per_μm_eV": 1.91, "direct_absorption_at_589_nm_per_μm": 18, "efficiency_of_an_ideal_solar_cell_0.5_μm_thick_by_direct_absorption_percent": 11.5}, "ground_state": {"method": "r²SCAN+rVV10", "program": "dft", "energy_above_hull_meV_per_atom": 96, "magnetic_order": "antiferromagnetic", "kind_of_order_is_decided_in_this_method": false}, "notes_on_the_results": {"notes": ["Every transition is moved up by 0.32 eV, which makes the least direct gap 0.88 eV, as in HSE06. The band gap in HSE06 is 0.56 eV, and without phonons nothing is absorbed between the two.", "The transition across r²SCAN+rVV10's least direct gap is forbidden or nearly so: its Kane energy 2|p|²/m is under 0.01 eV. The first transition at that point whose mean Kane energy is 1 eV or more lies 1.75 eV higher.", "Some polarisation reaches 1 per μm at 0.98 eV, and at 1.31 eV all of them do, a spread of 0.33 eV. The first polarisation lies along c and the last along a, 88° apart.", "Up to 8 eV, the mean ε₂, smoothed by 0.1 eV, has peaks of 17 at 3.2 eV and 13 at 4.5 eV.", "Light of 589 nm lies above the direct gap, so the index there is the real part of a complex one, which we haven't tested and which can change fast with the wavelength. The mean index doesn't rise from 656 nm to 486, where it is 4.39 and 4.26, so it has no Abbe number.", "Sunlight (AM1.5G) offers 64.3 mA/cm² above the band gap of 0.56 eV, of which a film 500 nm thick on a mirror, with no reflection at its front, absorbs 43.7 by direct transitions. With only the radiative loss of a perfect absorber with that gap, a film's efficiency would be 11.5%. With so indirect a gap a real film also absorbs with a phonon's help, as silicon does, and could be far more efficient.", "The remaining notes are on the crystal's structure and ground state.", "The crystal's relaxation began in space group P3m1 with 9 atoms in the primitive cell, and didn't keep that symmetry.", "The magnetic order is undecided, since the states that were compared may fill their orbitals differently."]}, "run_times": {"this_property": ["HSE06 single point with band energies, 2 runs (36 atoms, 12 k-points, bands at 8 k-points, spin-polarised): 5.1 to 5.8 min each on 32 vCPUs (AMD EPYC).", "PBEsol+U single point, 4 runs (36 atoms, 9 k-points, spin-polarised): 50 to 99 s each on 4 vCPUs (AMD EPYC), summing to 4.5 min.", "PBEsol+U search for the lowest filling of the orbitals (36 atoms, 9 k-points, spin-polarised, light settings): 20 min on 16 vCPUs (AMD EPYC).", "r²SCAN+rVV10 single point with independent-particle optics (36 atoms, 60 k-points, 30-point k-mesh for the optics, 434 bands, k·p interpolation between the k-points, spin-polarised): 5.5 min on 16 vCPUs (AMD EPYC).", "r²SCAN+rVV10 single point with independent-particle optics (36 atoms, 60 k-points, 1 k-point for the optics, 110 empty bands, spin-polarised): 6.5 min on 16 vCPUs (AMD EPYC).", "Together these used 15 vCPU-hours."]}}